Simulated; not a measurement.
{"reaction": "PH2(OEt) → PH + EtOH", "what": "Reductive elimination of H–OEt from ethoxyphosphine, in the gas", "ligands": {"OEt": "ethoxo"}, "about": "Each species is calculated as one uncharged molecule in vacuum, in its lowest form found, whatever its form in a real solid, liquid or vapour. Molecules are chosen to fill series, and some have never been made.", "series": ["Reductive elimination of H–OEt from MH2(OEt), in the gas", "Reductive elimination of H–X from PH2X, in the gas"], "method": {"program": "Our DFT code, in Gaussian basis sets, with all electrons and scalar relativity (X2C).", "structures": "Shapes, conformers and spins were searched with the learned potential OrbMol-v2. The lowest few of each spin were then relaxed in PBE0-D3(BJ), which also gave the harmonic vibrations. That used x2c-TZVPPall on C and H, and the energies' basis on other atoms.", "energies": "Single points on those structures, each with a search for lower electronic states, in x2c-TZVPPall (quadruple zeta from K on) with added diffuse functions, and with no counterpoise correction. Open shells are unrestricted, and so is a singlet where that lowers it. Each species has the spin that is lowest in ωB97M-V, which is the main method. ωB97M(2) is a double hybrid.", "CCSD(T)": "On restricted Hartree–Fock orbitals, in x2c-TZVPPall, plus MP2's change on going to x2c-QZVPPall with added diffuse functions. Hf to Hg instead have cc-pwCVTZ-PP and cc-pwCVQZ-PP, with core potentials. The valence is correlated, with any shells just under it, and the rest is frozen. It isn't extrapolated to a complete basis.", "ωB97M-V in PySCF": "A repeat in a second code, PySCF, on the same structures, in def2-TZVPPD, which has core potentials beyond Kr and otherwise no relativity.", "thermal_terms": "An ideal gas at 1 bar, of rigid rotors with PBE0-D3(BJ)'s unscaled harmonic vibrations. The entropy of modes under about 100 cm⁻¹ is damped by Grimme's formula. Only one conformer counts, so entropies and free energies of floppy molecules are rough. All the methods share these terms, and the spin–orbit shift.", "charges_and_bond_orders": "Intrinsic charges and spin populations come from our DFT code's own form of intrinsic atomic orbitals, and bond orders are Wiberg–Mayer indices in similar orbitals.", "spin_orbit_coupling": "Only degenerate radicals' first-order lowering is counted, from their PBE0 orbitals, or for a free atom from our DFT code's built-in PBE atom."}, "check_against_measurements": "This reaction counts as unchecked, as the check had too few cases like it. On 16 measured enthalpies of reductive elimination (of H2, CH4, SiH4 or a halogen, mostly from groups 13 and 14), ωB97M-V is off by a mean of 11 kJ/mol (3.7%), and passes the marks that were set beforehand.", "check_of_the_search": "Of 139 random reactions that were searched again, with 2.5 times the effort and other random starts, 0 of 263 species and 2 of 32 saddles came out over 4 kJ/mol lower. The largest fall in a barrier was 41 kJ/mol (13%). The reaction enthalpies moved by a mean of 0.1 kJ/mol (0.04%). That leaves out 1 whose repeat hadn't ended.", "products_less_reactants": {"enthalpy_at_298_K_kJ_per_mol": {"ωB97M-V": 230.8, "PBE0-D3(BJ)": 215.6, "r²SCAN-D4": 214.0, "ωB97M(2)": 224.9, "CCSD(T)": 214.0, "ωB97M-V in PySCF": 232.6}, "agreement": "The 6 values agree on its sign. They span 19 kJ/mol, or 8% of ωB97M-V's.", "its_parts_kJ_per_mol": {"ωB97M-V electronic energy": 233.5, "spin–orbit shift": 0.0, "PBE0-D3(BJ) zero-point energy": -7.4, "heating to 298 K": 4.8}, "PBE0-D3(BJ)_entropy_at_298_K_J_per_mol_K": 154, "ωB97M-V_Gibbs_energy_at_1_bar_kJ_per_mol": {"298 K": 185, "500 K": 153, "700 K": 121}, "D3(BJ)_dispersion's_part_of_PBE0's_value_kJ_per_mol": 6.6}, "barrier": {"path": "One step, in the reactant's spin, in which a hydrogen moves from the centre to the ligand, which leaves. No other mechanism was searched, and one may be faster. No saddle in the product's spin was searched, nor the crossing to it, so the real rate may be higher or lower by powers of ten.", "search": "It's the lowest found in 24 tries with the learned potential OrbMol-v2, refined in PBE0-D3(BJ). It was followed downhill to both sides in PBE0-D3(BJ) too.", "check_against_measurements": "This reaction counts as unchecked, as the check had too few cases like it. A check on 9 measured activation energies (of β-hydride elimination from alkyls of B, Al and Ga, and of the decay of SiH4, Si2H6 and GeH4) missed its marks, as only 5 gave a saddle in PBE0. With ωB97M-V added for such saddles, 9 of the same cases give one, and ωB97M-V is off by a mean of 10 kJ/mol (6.3%), and most on Si2H6, whose saddle lies under its products. Its changes between like molecules are 83% off, and too few are clear for a verdict.", "notes": ["The saddle is a singlet, and leads to products of that spin or to their complex. Reaching the triplet product needs a change of spin, and a saddle in that spin may lie lower."], "from_the_separate_reactants_to_the_saddle_without_tunnelling": {"enthalpy_at_298_K_kJ_per_mol": {"ωB97M-V": 266.1, "PBE0-D3(BJ)": 259.7, "r²SCAN-D4": 254.2, "ωB97M(2)": 266.8, "CCSD(T)": 265.3, "ωB97M-V in PySCF": 267.4}, "agreement": "The 6 values agree on its sign. They span 13 kJ/mol, or 5% of ωB97M-V's.", "its_parts_kJ_per_mol": {"ωB97M-V electronic energy": 274.7, "spin–orbit shift": 0.0, "PBE0-D3(BJ) zero-point energy": -8.9, "heating to 298 K": 0.2}, "PBE0-D3(BJ)_entropy_at_298_K_J_per_mol_K": 8, "ωB97M-V_Gibbs_energy_at_1_bar_kJ_per_mol": {"298 K": 264, "500 K": 262, "700 K": 260}, "D3(BJ)_dispersion's_part_of_PBE0's_value_kJ_per_mol": 0.2}, "saddle_in_PBE0-D3(BJ)": {"imaginary_wavenumber_cm⁻¹": 1420, "breaking": [{"bond": "P–H", "length_Å": 1.618, "order": 0.5}, {"bond": "P–O", "length_Å": 1.91, "order": 0.75}], "forming": [{"bond": "O–H", "length_Å": 1.18, "order": 0.4}], "moving_hydrogen's_intrinsic_charge_e": 0.29, "centre's_intrinsic_charge_e": -0.05, "atoms_Å": "P 0.000 0.000 0.000; H -0.769 -0.730 1.222; H 1.264 -0.294 0.577; C -2.491 -3.227 0.535; C -1.835 -2.050 -0.137; O -0.641 -1.706 0.571; H -1.815 -4.082 0.567; H -3.386 -3.517 -0.019; H -2.787 -2.980 1.555; H -2.503 -1.181 -0.161; H -1.541 -2.271 -1.167"}}, "rates": {"method": "Transition-state theory for this one path, with no tunnelling or recrossing. It's capped where the step or its reverse would outrun the collisions of hard spheres 5 Å across. No saddle in the product's spin was searched, nor the crossing to it, so the real rate may be higher or lower by powers of ten. It's the forward rate alone, in the high-pressure limit, so a small molecule at a reactor's pressure can be far slower, and a surface far faster. The rates aren't checked against measurements, and an error of 10 kJ/mol changes one 8-fold at 300 °C. The methods share their entropies, whose error can be tenfold too, and isn't in the spread.", "200 °C": {"log10_of_the_rate_per_s": {"ωB97M-V": -16.0, "PBE0-D3(BJ)": -15.3, "r²SCAN-D4": -14.6, "ωB97M(2)": -16.0, "CCSD(T)": -15.9}, "spread_across_methods_in_powers_of_ten": 1.4, "in_ωB97M-V": {"set_by": "the saddle", "ΔH_kJ_per_mol": 266, "log10_of_the_prefactor_of_exp(−ΔH/RT)_per_s": 13.4}}, "300 °C": {"log10_of_the_rate_per_s": {"ωB97M-V": -10.7, "PBE0-D3(BJ)": -10.2, "r²SCAN-D4": -9.7, "ωB97M(2)": -10.8, "CCSD(T)": -10.7}, "spread_across_methods_in_powers_of_ten": 1.2, "in_ωB97M-V": {"set_by": "the saddle", "ΔH_kJ_per_mol": 266, "log10_of_the_prefactor_of_exp(−ΔH/RT)_per_s": 13.5}}, "400 °C": {"log10_of_the_rate_per_s": {"ωB97M-V": -7.1, "PBE0-D3(BJ)": -6.6, "r²SCAN-D4": -6.2, "ωB97M(2)": -7.1, "CCSD(T)": -7.0}, "spread_across_methods_in_powers_of_ten": 1.0, "in_ωB97M-V": {"set_by": "the saddle", "ΔH_kJ_per_mol": 265, "log10_of_the_prefactor_of_exp(−ΔH/RT)_per_s": 13.5}}}, "species": [{"species": "PH2(OEt)", "name": "ethoxyphosphine", "formula": "C2H7OP", "spin": "singlet", "starts_relaxed": {"by the learned potential": 32, "by DFT, until clearly higher": 2}, "in_PBE0-D3(BJ)": {"bonds_to_the_centre": [{"ligand": "H", "count": 2, "distances_Å": {"P–H": 1.433}, "bond_order": 0.94, "relaxed_force_constant_N_per_m": 305, "ligand's_intrinsic_charge_e": -0.05}, {"ligand": "OEt", "count": 1, "distances_Å": {"P–O": 1.634}, "bond_order": 0.87, "relaxed_force_constant_N_per_m": 440, "ligand's_intrinsic_charge_e": -0.38}], "angles_degrees": {"H–P–H": [91], "H–P–O": [100]}, "centre's_charge_e": {"intrinsic": 0.49, "Bader": 1.81}, "dipole_moment_D": 1.9, "highest_filled_level_eV": -7.44, "orbital_gap_eV": 7.11, "zero_point_energy_kJ_per_mol": 232.0, "entropy_at_298_K_J_per_mol_K": 313, "strongest_harmonic_infrared_bands_[cm⁻¹,km/mol]": [[772, 51], [954, 103], [1109, 144], [1137, 50], [2309, 202]], "atoms_Å": "P 0.000 0.000 0.000; H 1.020 -0.674 -0.747; H -0.489 0.633 -1.189; C -2.456 -3.026 -0.560; C -1.441 -1.993 -0.973; O -1.091 -1.206 0.157; H -2.049 -3.678 0.214; H -2.736 -3.640 -1.418; H -3.355 -2.547 -0.169; H -1.841 -1.336 -1.755; H -0.535 -2.466 -1.372"}}, {"species": "PH", "name": "phosphorus monohydride", "formula": "HP", "spin": "triplet", "⟨S²⟩_in_ωB97M-V": 2.004, "spins_tried": ["singlet", "triplet"], "starts_relaxed": {"by the learned potential": 18, "by DFT, until clearly higher": 2}, "in_PBE0-D3(BJ)": {"bonds_to_the_centre": [{"ligand": "H", "count": 1, "distances_Å": {"P–H": 1.427}, "bond_order": 1.0, "relaxed_force_constant_N_per_m": 323, "ligand's_intrinsic_charge_e": 0.02}], "centre's_charge_e": {"intrinsic": -0.02, "Bader": 0.52}, "centre's_intrinsic_spin_population": 2.04, "dipole_moment_D": 0.44, "highest_filled_level_eV": -7.4, "orbital_gap_eV": 4.52, "zero_point_energy_kJ_per_mol": 14.2, "entropy_at_298_K_J_per_mol_K": 196, "strongest_harmonic_infrared_bands_[cm⁻¹,km/mol]": [[2372, 63]], "atoms_Å": "P 0.000 0.000 0.000; H -0.622 0.498 1.184"}}, {"species": "EtOH", "name": "ethanol", "formula": "C2H6O", "smiles": "CCO", "spin": "singlet"}], "run_times": ["search over shapes, conformers and spins, with the learned potential OrbMol-v2, 3 runs (2 to 11 atoms): 26 to 52 s each on 4 vCPUs (AMD EPYC).", "PBE0-D3(BJ) relaxations and vibrations, in our DFT code, 3 runs (2 to 11 atoms): 7 to 64 s each on 4 vCPUs (AMD EPYC).", "single points in four functionals, with PBE0's charges and bond orders, in our DFT code, 4 runs (2 to 11 atoms): 8 to 93 s each on 4 vCPUs (AMD EPYC).", "CCSD(T) in a triple-zeta basis, and MP2 in a quadruple-zeta one, in our DFT code, 3 runs (9 to 11 atoms): 7 to 32 s each on 8 vCPUs (AMD EPYC).", "CCSD(T) in a triple-zeta basis, and MP2 in a quadruple-zeta one, in our DFT code (2 atoms): 4 s on 4 vCPUs (AMD EPYC).", "search for the saddle point, with the learned potential OrbMol-v2 (11 atoms): 73 s on 4 vCPUs (AMD EPYC).", "PBE0-D3(BJ) saddle search and vibrations, in our DFT code (11 atoms): 112 s on 4 vCPUs (AMD EPYC)."]}